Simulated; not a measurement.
{"formula": "Mn2GeCl6", "space_group": "C2/m", "property": "effective masses", "method": {"name": "r²SCAN+U+rVV10 without spin–orbit coupling or phonons, as the bare bands' conductivity masses, averaged over each edge's carriers at 300 K", "program": "The DFT code and BoltzTraP2 26.3.1"}, "notes": ["A carrier's mass is the harmonic mean over directions.", "The distance to the next band is the least at one k-point, among the states within 0.1 eV of the edge.", "The moments are held in their order, which a real crystal may have lost at 300 K. Another order, even of nearly the same energy, can halve or double a heavy mass.", "These masses can depend strongly on the U, and with the same U two codes differed by a quarter in one of our tests. Real carriers in such a crystal may hop as small polarons, which are left out.", "The remaining notes are on the crystal's structure and ground state.", "In our tests on five chlorides and bromides, the gap in r²SCAN with a U was up to 1.5 eV too narrow.", "r²SCAN+U+rVV10 can choose the wrong magnetic order, or give one to a crystal that really has none."], "caution": "Some of these results are doubtful; see the notes after them.", "values": {"electron_mass_mₑ": 2.5, "electron_masses_by_direction_mₑ": {"at 7° from [101]": 1.5, "along b": 2.4, "at 9° from [10−1]": 9.8}, "electron_density_of_states_mass_mₑ": 5.7, "effective_density_of_conduction_states_at_300_K_per_cm3": 3.4e+20, "distance_to_the_next_conduction_band_of_its_spin_eV": 0.0, "hole_mass_mₑ": 3.2, "hole_masses_by_direction_mₑ": {"at 18° from the normal to the ab plane": 1.7, "along b": 3.1, "at 18° from a": 25}, "hole_density_of_states_mass_mₑ": 10, "effective_density_of_valence_states_at_300_K_per_cm3": 8.2e+20, "distance_to_the_next_valence_band_of_its_spin_eV": 0.05}, "structure": {"cell": {"a": 6.412, "b": 11.069, "c": 6.613, "beta": 111.8}, "sites": [["Mn", "4g", 0, 0.1665, 0], ["Ge", "2c", 0, 0, 0.5], ["Cl", "4i", 0.2373, 0, 0.2447], ["Cl", "8j", 0.2343, 0.1718, 0.7692]], "relaxed_in": "r²SCAN+U+rVV10 (U = 1.7 eV on Mn)", "starting_structure": "a calculated one from the Alexandria database"}, "ground_state": {"method": "r²SCAN+U+rVV10", "program": "dft", "energy_above_hull_meV_per_atom": 53, "magnetic_order": "antiferromagnetic"}, "notes_on_the_results": {"notes": ["The magnetic cell is twice as large as the crystal's primitive cell. That folds the bands, so the next band can be the same one, brought from another wavevector.", "The remaining notes are on the crystal's structure and ground state.", "The crystal's relaxation began in space group C2/c with 18 atoms in the primitive cell, and ended within 0.03 Å of the higher symmetry of space group C2/m."], "on_the_method": {"known_error": "We have no test on magnets or on bands as narrow as its holes', whose masses depend strongly on the functional and the U, and whose real carriers often hop as small polarons."}}, "run_times": {"this_property": ["r²SCAN+U+rVV10 single point with band energies, 6 runs (18 atoms, 108 k-points, spin-polarised): from 8 s (bands at 1 k-point) to 40 s (bands at 320 k-points) on 16 vCPUs (AMD EPYC), summing to 2.8 min.", "BoltzTraP2, band interpolation and Boltzmann transport (18 atoms, 16 bands, 567 irreducible k-points): 8 s on 4 vCPUs (AMD EPYC).", "Together these used 45 vCPU-minutes."]}}